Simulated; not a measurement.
{"formula": "C6H8N4", "space_group": "Pna2_1", "property": "Bader charges", "method": {"name": "r²SCAN+rVV10, with Bader's analysis of the density", "program": "our DFT code", "known_error": "In our tests on over 100 crystals, our DFT code's and VASP's mean charges of an element differed by 0.01 e in the median, and by about 0.3 e at most, in perchlorates, where our DFT code's match a calculation with all the electrons."}, "notes": ["Sites are numbered by element in the order of the structure's list, and are given only where an element's atoms differ by 0.05 e or more.", "A Bader charge is not an oxidation state: in a salt it's usually smaller, and in an alloy it also counts how the atoms share the space.", "Our own script averages the atoms' charges, and gives any maximum of the density on a bond between two like atoms of a non-metal or metalloid to those atoms."], "caution": "The crystal's structure or ground state is in some doubt; see the notes after the results.", "values": {"mean_charges_e": {"C": 0.39, "H": 0.35, "N": -1.28}, "charges_of_unlike_sites_e": {"C1": -0.02, "C2": 0.5, "C3": 0.68, "C4": 0.68, "C5": 0.51, "C6": -0.03, "H1": 0.5, "H2": 0.37, "H3": 0.06, "H4": 0.46, "H5": 0.45, "H6": 0.07, "H7": 0.51, "H8": 0.37, "N1": -1.32, "N2": -1.23, "N3": -1.24, "N4": -1.31}, "mean_basin_volumes_Å3": {"C": 8.6, "H": 3.7, "N": 15.8}}, "structure": {"cell": {"a": 10.637, "b": 7.703, "c": 7.069}, "sites": [["C", "4a", 0.0052, 0.1479, 0], ["C", "4a", 0.0571, 0.3076, 0.0344], ["C", "4a", 0.0672, 0.99, 0.0474], ["C", "4a", 0.1787, 0.3203, 0.1382], ["C", "4a", 0.1941, 0.0029, 0.1365], ["C", "4a", 0.242, 0.1629, 0.1834], ["H", "4a", 0.0411, 0.5744, 0.0129], ["H", "4a", 0.0636, 0.1557, 0.4549], ["H", "4a", 0.0852, 0.8602, 0.4299], ["H", "4a", 0.0762, 0.5458, 0.4006], ["H", "4a", 0.1576, 0.3569, 0.7238], ["H", "4a", 0.1681, 0.6726, 0.755], ["H", "4a", 0.2152, 0.736, 0.1413], ["H", "4a", 0.1965, 0.9661, 0.7467], ["N", "4a", 0.0054, 0.4565, 0.9748], ["N", "4a", 0.0233, 0.8351, 0.0163], ["N", "4a", 0.2188, 0.4756, 0.1795], ["N", "4a", 0.2448, 0.3539, 0.6676]], "relaxed_in": "r²SCAN+rVV10", "starting_structure": "a measured one from the Crystallography Open Database"}, "ground_state": {"method": "r²SCAN+rVV10", "program": "our DFT code", "energy_above_hull_meV_per_atom": 161, "magnetic_order": "none"}, "notes_on_the_results": {"notes": ["The remaining notes are on the crystal's structure and ground state.", "In our tests on crystals of molecules, so narrow a gap in r²SCAN+rVV10 was typically 25 to 40% narrower than HSE06's, which may itself be too narrow."]}, "run_times": {"this_property": ["Our DFT code, r²SCAN+rVV10 single point with Bader charges (72 atoms, 72 k-points): 24 s on 16 vCPUs (AMD EPYC)."]}}